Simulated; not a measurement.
{"formula": "PuSbI6", "space_group": "C2", "property": "relaxed structure and formation energy", "method": {"name": "r²SCAN+rVV10", "program": "dft", "known_error": "On compounds of Pa to Cm in our tests, with or without rVV10, it missed over 50 measured formation enthalpies by 0.07 to 0.08 eV per atom and 147 volumes by 2.2% on average. Its competing phases and elements may have used any of our builds."}, "notes": ["The values with spin–orbit coupling rest on a further run, with no atom moved and the spins started along c. All the others leave it out. With Pa to Cm we haven't tested the coupling's effect on the formation energy against measurement, and it can differ much between functionals and between programs.", "In our tests the cohesive energies of Th to Cm missed by up to 1 eV per atom.", "The density takes Pu's mass number as 244.", "A label such as I1 counts that element's sites, in the structure's order.", "Through its 6 I, Pu shares edges with 3 Sb. Through its 6 I, Sb shares edges with 3 Pu.", "Our list of phases has no other structure of this formula, so none was compared.", "A partly filled 5f shell has several states in r²SCAN, and a calculation can end in one that is up to 0.1 eV per atom above the lowest, with another gap and another ranking of the magnetic orders.", "The moments on plutonium are the spins alone, without the orbital moment, which opposes the spin and is usually as large or larger. The real moments on plutonium, and their order, may be quite different, or they may vanish. With five 5f electrons plutonium's real moment is about 1 μB at most, and with six it is zero, so a larger spin here doesn't mean a larger real moment.", "Plutonium has no stable isotope, so this crystal is radioactive.", "With spin–orbit coupling a gap in r²SCAN+rVV10 is usually too narrow, so it needn't be nearer the real one than the gap without.", "r²SCAN+rVV10 can choose the wrong magnetic order, or give one to a crystal that really has none."], "caution": "Some of these results are doubtful; see the notes after them.", "structure": {"cell": {"a": 7.574, "b": 13.124, "c": 7.377, "beta": 109.85}, "sites": [["Pu", "2a", 0, 0, 0], ["Sb", "2a", 0, 0.6666, 0], ["I", "4c", 0.2446, 0.83, 0.257], ["I", "4c", 0.2436, 0.6671, 0.7486], ["I", "4c", 0.2468, 0.5037, 0.2524]], "relaxed_in": "r²SCAN+rVV10", "before_relaxation": {"source": "a calculated one from the Open Quantum Materials Database", "space_group": "C2", "cell": {"a": 7.844, "b": 13.502, "c": 7.778, "beta": 109.34}, "sites": [["Pu", "2a", 0, 0, 0], ["Sb", "2a", 0, 0.667, 0], ["I", "4c", 0.2235, 0.8308, 0.2423], ["I", "4c", 0.2426, 0.6594, 0.7626], ["I", "4c", 0.2487, 0.5109, 0.2382]]}}, "values": {"formation_energy_eV_per_atom": -0.882, "energy_above_hull_meV_per_atom": 13, "cohesive_energy_eV_per_atom": 2.78, "band_gap_eV": 1.03, "gap_is_direct": true, "least_direct_gap_eV": 1.03, "density_g_per_cm3": 5.43, "volume_Å3_per_atom": 43.11, "magnetic_order": "ferromagnetic", "kind_of_order_is_decided_in_this_method": false, "net_moment_μB_per_formula_unit": 5.0, "formation_energy_with_spin_orbit_eV_per_atom": -0.854, "band_gap_with_spin_orbit_eV": 0.89, "dimensions_of_bonding": 2, "is_polar": true, "nearest_neighbours_Å": {"Sb–I": 3.03, "Pu–I": 3.09}, "neighbours": {"Pu": "6 I (4 at 3.09 and 2 at 3.10 Å) [PuI₆ octahedron]", "Sb": "6 I (4 at 3.03 and 2 at 3.04 Å) [SbI₆ octahedron]", "I1": "1 Sb at 3.04 Å and 1 Pu at 3.10 Å", "I2": "1 Sb at 3.03 Å and 1 Pu at 3.09 Å", "I3": "1 Sb at 3.03 Å and 1 Pu at 3.09 Å"}, "lowest_mixture_of_other_formulas": [{"formula": "PuI3", "space_group": "Cmcm", "share_of_atoms": 0.5, "formation_energy_eV_per_atom": -1.423, "structure_is_from": "the Materials Project"}, {"formula": "SbI3", "space_group": "R-3", "share_of_atoms": 0.5, "formation_energy_eV_per_atom": -0.367, "structure_is_from": "the Materials Project"}], "energy_above_that_mixture_meV_per_atom": 13}, "notes_on_the_results": {"notes": ["DFT reaches this structure both by itself and after a learned potential has taken the relaxation's first steps. No distortion of lower symmetry was looked for, except any that an order of spins or orbitals brings, so the crystal may be unstable against one.", "The hull is built from a list of measured and predicted phases of these elements, in the same method. Most of those were relaxed by a learned potential and then loosely by DFT, which in a few left the potential's cell as it was. Where a further search of such a phase's structure and magnetic order ended lower and lowers the hull, that result counts.", "Another state ties with parallel spins, which are shown by convention.", "The strongest bonds, judged by their lengths, form layers, and the shortest contact between those is I–I at 4.21 Å.", "The formation energy is relative to distorted δ-Pu (not its usual form, antiferromagnetic in r²SCAN+rVV10, unlike the real metal), rhombohedral Sb and solid I₂.", "The magnetic order is undecided, since the lowest states are too close to rank with confidence. The spins lie 7.4 Å or more apart and hardly couple, so they would be paramagnetic at all but the lowest temperatures.", "The band gap is direct, at the zone-boundary point k = (0.5, 0.5, −0.5). Both edges of the gap belong to the majority spin. The valence bands are as high at a point near k = (0.34, 0.01, 0.06), to within 0.01 eV. r²SCAN puts the filled 5f levels of plutonium too high and the empty ones too low, so the real gap may be much wider than r²SCAN's, as it was by 1.5 to 2 eV in our tests of three dioxides. Here k is in the reciprocal axes of the conventional cell."]}, "run_times": {"relaxation_and_ground_state": ["The learned potential PET-OMat, first guess at the structure, which DFT may not use (8 atoms): 9 s on 4 vCPUs (AMD EPYC).", "r²SCAN+rVV10 single point, 8 runs (8 atoms, spin-polarised): from 55 s (3×3×3 k-mesh, light settings) to 5.9 min (3×3×3 k-mesh) on 4 vCPUs, summing to 18 min.", "r²SCAN+rVV10 single point, 7 runs (spin-polarised): from 50 s (16 atoms, 15 k-points, light settings) to 12 min (8 atoms, 5×5×5 k-mesh) on 16 vCPUs (Intel Xeon), summing to 22 min.", "r²SCAN+rVV10 relaxation, 7 runs (spin-polarised): from 2.9 min (8 atoms, 5×5×5 k-mesh, 2 steps) to 48 min (16 atoms, 90 k-points, 5 steps) on 16 vCPUs (Intel Xeon), summing to 82 min.", "r²SCAN+rVV10 relaxation (16 atoms, 90 k-points, spin-polarised, 6 steps): 36 min on 32 vCPUs (Intel Xeon).", "r²SCAN+rVV10 relaxation, with its SCF unconverged (16 atoms, 90 k-points, spin-polarised): 13 min on 16 vCPUs (Intel Xeon).", "r²SCAN+rVV10 single point with band energies, 3 runs (8 atoms, spin-polarised): from 88 s (3×3×3 k-mesh, bands at 15 k-points) to 16 min (5×5×5 k-mesh, bands at 128 k-points) on 16 vCPUs, summing to 29 min.", "r²SCAN+rVV10+SOC single point with band energies, 2 runs (8 atoms, 3×3×3 k-mesh): 8.2 min (bands at 15 k-points) and 34 min (with a search for the band edges over many further k-points) on 16 vCPUs (Intel Xeon).", "Together these used 70 vCPU-hours."]}}